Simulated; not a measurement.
{"formula": "Ba2Sr3InAl5", "space_group": "P-6m2", "property": "optical response and colour of a metal", "method": {"name": "r²SCAN", "program": "dft", "known_error": "In our tests on 21 metals, its reflectance near 633 nm missed the measured one by 4 percentage points in the median, but by 19 to 28 in copper, TiN and AuAl₂, and in an earlier test by 38 in VN."}, "notes": ["The spectrum is that of independent particles, without local fields or spin–orbit coupling. The free electrons' damping isn't calculated, but taken as 0.1 eV. The transitions between bands are smeared by 0.1 eV, and their lifetimes, which would smooth peaks and dips, are left out.", "A reflectance is a flat surface's at normal incidence, and the colour is that of its mirror reflection in daylight. They and ε are means over polarisations. The film is free-standing and has that mean ε, and the sunlight is AM1.5G. The sphere is far smaller than the wavelength, and a value for a range is a mean over photon energy. The dip is the lowest clear local minimum from 390 to 750 nm, and its place is only rough.", "The lowest plasmon is taken as the first energy at which ε₁ rises through zero with an ε₂ under 2, or under 5 if that zero is sharp. The strongest peak of energy loss can lie far higher. Over 8 eV ε₁ often grazes zero, so the plasmon can be many eV wide, and another zero could have counted. Its energy hasn't been tested against measurement."], "caution": "The crystal's structure or ground state is in some doubt; see the notes after the results.", "values": {"unscreened_plasma_energy_of_free_electrons_eV": 2.34, "least_unscreened_plasma_energy_over_polarisations_eV": 2.17, "polarisation_of_plasmon_and_onset": "along c", "lowest_plasmon_eV": 10.57, "interband_onset_eV": null, "reflectance_percent": {"450 nm": 48, "550 nm": 50, "633 nm": 49, "650 nm": 50}, "permittivity_at_633_nm": {"ε1": 0.57, "ε2": 17}, "dip_in_reflectance": {"wavelength_nm": 440, "reflectance_percent": 47}, "interband_ε2": {"0.5 eV": 41, "0.75 eV": 25, "1 eV": 31, "1.25 eV": 25, "1.5 eV": 18, "2 eV": 16, "3 eV": 13, "5 eV": 4.3}, "colour_CIELAB": {"L*": 76, "a*": -2, "b*": 2, "C*": 2}, "sunlight_absorbed_by_an_opaque_piece_percent": 46, "daylight_through_a_10_nm_film_percent": 28, "width_of_hyperbolic_range_eV": 0.0, "absorption_of_a_small_sphere_in_water_um2_per_um3": {"400 to 700 nm": 18, "700 to 1350 nm": 6.6}, "mean_interband_ε2_from_800_to_2500_nm": 27}, "structure": {"cell": {"a": 6.024, "c": 10.857}, "sites": [["Ba", "2g", 0, 0, 0.328], ["Sr", "1c", "1/3", "2/3", 0], ["Sr", "2i", "2/3", "1/3", 0.1973], ["In", "1a", 0, 0, 0], ["Al", "2h", "1/3", "2/3", 0.3176], ["Al", "3k", 0.5117, 0.4883, 0.5]], "relaxed_in": "r²SCAN", "starting_structure": "a calculated one from the Open Quantum Materials Database"}, "ground_state": {"method": "r²SCAN", "program": "dft", "energy_above_hull_meV_per_atom": 24, "magnetic_order": "none"}, "notes_on_the_results": {"notes": ["The free electrons' plasma energy is 2.34 eV (2.2 across c and 2.6 along c). The plasmon is given for light polarised along c, where the crystal conducts best. That polarisation's ε₁ first rises through zero at 0.83 eV, but with an ε₂ of 21 that is too damped to count as a plasmon. The lowest zero that is sharp, or has little loss, is the plasmon at 10.57 eV.", "For light polarised along c, the ε₂ of the transitions between bands is already over 1 at 0.3 eV, the lowest energy that is looked at, so no onset is given. A clear window, in which it stays under 1 just above the plasmon, is looked for only where the plasmon lies under 5 eV.", "At 633 nm, by axis, ε is 0.45 + 19i across c and 0.83 + 11i along c. Depending on the polarisation, it reflects 53% across c and 43% along c, a contrast of 10 points.", "The absorption of a small sphere of it in water has no strong, clear peak between 0.5 and 5 eV, but rises to 121 μm² per μm³ by 5 eV. The sphere's plasmon needs ε₁ near −3.5 and a small ε₂.", "From 1.10 eV to 1.89 eV, ε₁ is negative for one polarisation and positive for another, and that is the widest of several such stretches. But to count as hyperbolic it has to be larger in size than ε₂ in both, and no such range is 0.05 eV wide. Within that stretch it comes nearest at 1.68 eV, where ε is 3.7 + 18i across c and −2.1 + 11i along c.", "The remaining notes are on the crystal's structure and ground state.", "The crystal lies 24 meV per atom above another structure of this formula, one from OQMD in space group P-6m2 too but with its atoms arranged differently."]}, "run_times": {"this_property": ["r²SCAN single point with independent-particle optics (11 atoms, 196 k-points, 157 bands, k·p interpolation between the k-points): 3.8 min on 4 vCPUs (Intel Xeon)."]}}